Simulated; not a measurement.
{"formula": "In4(P2S6)3", "space_group": "P2_1/c", "property": "relaxed structure and ground state", "method": {"name": "PBEsol", "program": "dft", "in_general": "The crystal is relaxed with density functional theory in a plane-wave PAW code, using PBEsol, a GGA functional, with spin. DFT starts from a learned potential's guess (PET-MAD or PET-OMat) where that lies near the starting structure, and from the starting structure too where the guess goes far. A few collinear magnetic orders are tried wherever a moment survives, and the relaxation keeps the starting symmetry unless such an order lowers it. All this is at 0 K, for perfectly ordered crystals, without zero-point energy, spin–orbit coupling, a Hubbard U or long-range dispersion forces."}, "notes": ["Its formula, as written here, counts as 2 formula units."], "structure": {"cell": {"a": 6.962, "b": 10.498, "c": 18.171, "beta": 106.76}, "sites": [["In", "4e", -0.0001, 0.1485, 0.3241], ["In", "4e", 0.0028, 0.1788, 0.0107], ["P", "4e", 0.1658, 0.0092, 0.8529], ["P", "4e", 0.1682, 0.5135, 0.6854], ["P", "4e", 0.1672, 0.0035, 0.5155], ["S", "4e", 0.2433, 0.5062, 0.5827], ["S", "4e", 0.2445, 0.5113, 0.9174], ["S", "4e", 0.242, 0.1756, 0.9155], ["S", "4e", 0.2504, 0.02, 0.756], ["S", "4e", 0.2466, 0.6587, 0.0816], ["S", "4e", 0.2535, 0.6533, 0.4127], ["S", "4e", 0.2542, 0.6747, 0.7457], ["S", "4e", 0.2548, 0.1498, 0.2438], ["S", "4e", 0.255, 0.1556, 0.5856]], "relaxed_in": "PBEsol", "starting_structure": "a measured one from the Crystallography Open Database", "before_relaxation": {"space_group": "P2_1/c", "cell": {"a": 6.842, "b": 10.528, "c": 18.266, "beta": 107.67}, "sites": [["In", "4e", 0.0017, 0.1505, 0.3237], ["In", "4e", 0.0024, 0.1801, 0.012], ["P", "4e", 0.1702, 0.008, 0.8538], ["P", "4e", 0.1697, 0.5129, 0.6851], ["P", "4e", 0.1706, 0.0023, 0.5161], ["S", "4e", 0.2454, 0.5045, 0.5837], ["S", "4e", 0.2462, 0.5104, 0.918], ["S", "4e", 0.2476, 0.1735, 0.9162], ["S", "4e", 0.2523, 0.0173, 0.7567], ["S", "4e", 0.2518, 0.6574, 0.0814], ["S", "4e", 0.259, 0.6532, 0.4138], ["S", "4e", 0.2588, 0.674, 0.7457], ["S", "4e", 0.261, 0.149, 0.2445], ["S", "4e", 0.2622, 0.155, 0.5847]]}}, "values": {"volume_Å3_per_atom": 22.71, "density_g_per_cm3": 3.19, "formation_energy_eV_per_atom": -0.391, "band_gap_eV": 1.49, "least_direct_gap_eV": 1.54, "magnetic_order": "none"}, "measured": ["Measured at an unlisted temperature: a = 6.842 Å, b = 10.528 Å, c = 18.266 Å and β = 107.67° (Diehl and Carpentier, Acta Crystallographica B 34, 1097, 1978; COD 2106499). The relaxed volume is 1.4% larger. In the measured cell, the relaxed fractional coordinates put every atom within 0.06 Å of its measured place."], "notes_on_the_results": {"notes": ["Relaxed In₄(P₂S₆)₃ (its formula unit is taken as In₂P₃S₉): space group P2_1/c, 56 atoms in the primitive cell, 22.71 Å³ per atom, 3.19 g/cm³", "Neighbours: In1 and In2 have 6 S at 2.57 to 2.75 Å [InS₆ octahedron, angles 80 to 105°]. P1, P2 and P3 have 3 S at 2.01 to 2.08 Å and 1 P at 2.23 Å. S1, S3 and S5 have 1 P at 2.07 to 2.08 Å and 2 In at 2.65 to 2.75 Å. S2, S4, S6, S7, S8 and S9 have 1 P at 2.01 to 2.02 Å and 1 In at 2.57 to 2.63 Å (P–S–In 98 to 106°). The shortest In–In distance is 3.77 Å.", "The strongest bonds, judged by their lengths, form layers, and the shortest contact between those is S–S at 3.81 Å.", "Formation energy: −0.391 eV per atom, from tetragonal In (space group I4/mmm), black P (space group Cmce; measured enthalpies usually start from red P or else from white P, which lies higher) and orthorhombic S₈ (space group Fddd).", "Magnetism: no moments survive from a start with parallel spins.", "Band gap (PBEsol): 1.49 eV, indirect, from the zone-boundary point k = (0.5, 0, 0) to Γ. The least direct gap is 1.54 eV, at Γ. Here k is in the reciprocal axes of the conventional cell."]}, "run_times": {"this_calculation": ["The learned potential PET-MAD, first guess at the structure, which DFT may not use (56 atoms): 12 s on 4 vCPUs (Intel Xeon).", "PBEsol single point (56 atoms, 12 k-points, spin-polarised): 42 s on 16 vCPUs (Intel Xeon).", "PBEsol relaxation, 2 runs (56 atoms): 42 s (12 k-points, 9 steps) and 67 s (36 k-points, 2 steps) on 16 vCPUs (Intel Xeon).", "PBEsol single point with band energies, 2 runs (56 atoms, 12 k-points): 12 s (bands at 10 k-points) and 61 s (bands at 34 k-points) on 16 vCPUs.", "Together these used 61 vCPU-minutes."]}}